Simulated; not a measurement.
{"material": "Hf₃Ge₂ on β-Ga₂O₃(001)", "family": "contacts to zinc oxide and gallium oxide", "design": {"semiconductor": "beta-Ga2O3", "face": "(001)", "contact": "Hf3Ge2"}, "name": "Hf₃Ge₂ on β-Ga₂O₃(001)", "semiconductor": "beta-Ga2O3", "semiconductor_face": "(001)", "contact": "Hf3Ge2", "contact_structure": "U₃Si₂ type", "contact_space_group": "P4/mbm", "spin": "none, so any magnetic order is left out", "terminating_element": null, "segregated_element": null, "method": "Periodic cells of alternating semiconductor and contact, each with two interfaces and its own orientation of the contact, which takes the strain. The learned potential PET-MAD chose each cell's endings and arrangement. The DFT code then relaxed all but the semiconductor's middle in r²SCAN (PAW, 480 eV). A barrier joins r²SCAN's Fermi level to the bulk's HSE06 band edges through the electrostatic potential in that middle. It and the interface energy are means of the cell's two interfaces. The interface energy is against the bulk semiconductor and the strained contact, whose strain energy is the learned potential's, at the chemical potentials given, which are in the middle of any range that is left free, and against the pure element for any added atoms. That with no reservoir has each cell at the potentials that favour it least, of those that the two crystals allow. A relaxation has settled once its forces are under 0.12 eV/Å and the next step promises under 0.03 eV, or once they are under 0.35 eV/Å and two steps have gained under 0.03 eV.", "check_against_measurements": {"summary": "This method failed its comparison with measurements on such contacts. Against published electron barriers of 28 contacts on ZnO and β-Ga₂O₃, it was 0.57 eV off (root mean square), and 0.28 eV too low on average. The difference between two contacts was 0.75 eV off, which is worse than the 0.25 eV of predicting none, as it makes barriers vary with the metal far more than measured ones do. Compounds and interface energies are unchecked. That comparison came before the search was made to favour stoichiometric faces, and a rerun of most of its cases was still worse than predicting none. The calculated gaps of ZnO and β-Ga₂O₃ are only 2.50 and 4.19 eV, against a measured 3.35 (as quoted in Allen's thesis, University of Canterbury, 2008) and 4.88 (as quoted by Mock et al., Physical Review B 96, 245205, 2017), so hole barriers are probably too low. So these values are this method's, and aren't known to be a real contact's.", "properties": {}}, "notes": ["every interface is clean and at 0 K; the search lets the outer 3 to 4 Å of each crystal mix, which for a reactive metal can take up most or all of the contact, as that may be only 11 Å thick", "the search is short and can miss the lowest arrangement, and the barriers have no image lowering or band bending", "the k-mesh is shifted to leave out the zone's centre, so states at a band's very edge aren't sampled; a negative barrier means that the Fermi level lies in the band, and its size is rough", "in choosing the cells, any more or less O than a stoichiometric face has was priced at whichever end of the semiconductor's range of chemical potentials favours it least"], "caution": "Some of these results are doubtful; see the notes after them.", "electron_barrier_eV": 0.11, "hole_barrier_eV": 4.08, "hse06_band_gap_eV": 4.19, "interface_energy_J_per_m2": -2.22, "interface_energy_with_no_reservoir_J_per_m2": 0.24, "values_are": "means over the cells", "cells_without_a_result": 0, "barrier_standard_error_eV": 0.45, "barrier_standard_error_is": "from the difference between a cell's two interfaces", "chemical_potentials_against_the_elements_eV": {"Ga": -2.61, "O": -1.74, "Hf": -0.63, "Ge": -0.95}, "cells": [{"contact_face": "(110)", "contact_strains_percent": [3.7, -3.6], "area_angstrom2": 74.5, "formula": "Ga64Ge16Hf30O107", "electron_barrier_eV": 0.11, "hole_barrier_eV": 4.08, "interface_energy_J_per_m2": -2.22, "rough_electron_barriers_at_the_semiconductors_upper_and_lower_faces_from_the_field_in_its_middle_eV": [-0.34, 0.56], "k_mesh": [4, 4, 1], "largest_force_eV_per_angstrom": 0.126, "relaxation_settled": true, "thickest_mixed_layer_angstrom": 0.9, "contact_atoms": 46, "contact_atoms_over_3.6_angstrom_from_the_semiconductors": 21, "structure_from_the_learned_potential": {"lattice_angstrom": [[4.557, 6.128, 0.0], [-7.596, 6.128, 0.0], [-3.706, -0.891, 35.994]], "species": ["Ge", "Ge", "Hf", "Hf", "Hf", "Hf", "O", "O", "Hf", "Hf", "Hf", "O", "O", "O", "O", "O", "O", "O", "O", "Ga", "Ga", "Ga", "O", "O", "Ga", "O", "O", "Ga", "Ga", "Ga", "Ga", "O", "O", "O", "O", "O", "O", "O", "O", "Ga", "Ga", "Ga", "Ga", "O", "O", "O", "O", "Ga", "Ga", "Ga", "Ga", "O", "O", "O", "O", "O", "O", "O", "O", "Ga", "Ga", "Ga", "Ga", "O", "O", "O", "O", "Ga", "Ga", "Ga", "Ga", "O", "O", "O", "O", "O", "O", "O", "O", "Ga", "Ga", "Ga", "Ga", "O", "O", "O", "O", "Ga", "Ga", "Ga", "Ga", "O", "O", "O", "O", "O", "O", "O", "O", "Ga", "Ga", "Ga", "Ga", "O", "O", "O", "O", "Ga", "Ga", "Ga", "Ga", "O", "O", "O", "O", "O", "O", "O", "O", "Ga", "Ga", "Ga", "Ga", "O", "O", "O", "O", "Ga", "Ga", "Ga", "Ga", "O", "O", "O", "O", "O", "O", "O", "O", "Ga", "Ga", "Ga", "Ga", "O", "O", "O", "O", "Ga", "Ga", "Ga", "Ga", "O", "O", "O", "O", "O", "O", "O", "O", "Ga", "Ga", "Ga", "Ga", "Ga", "O", "Ga", "O", "O", "Ga", "Ga", "O", "O", "O", "O", "O", "O", "O", "O", "O", "Hf", "Hf", "Hf", "Hf", "Hf", "O", "Hf", "Hf", "Ge", "Ge", "Ge", "Ge", "Ge", "Ge", "Hf", "Hf", "Hf", "Hf", "Ge", "Ge", "Hf", "Hf", "Hf", "Hf", "Hf", "Hf", "Hf", "Hf", "Ge", "Ge", "Ge", "Ge", "Ge", "Ge", "Hf", "Hf", "Hf", "Hf"], "cartesian_positions_angstrom": [[-4.487, 6.983, -14.429], [-2.341, 9.96, -14.404], [0.354, 5.62, -14.16], [-1.892, 2.431, -14.029], [1.189, 2.647, -13.232], [-0.232, 8.551, -13.189], [-1.244, 6.686, -13.09], [1.44, 7.149, -12.853], [-2.744, 5.351, -12.699], [3.018, 5.576, -12.62], [-5.974, 5.587, -12.457], [-5.489, 7.509, -12.143], [-1.679, 3.7, -12.137], [1.432, 4.225, -11.878], [-4.544, 3.997, -11.834], [-3.109, 10.453, -11.8], [-3.026, 6.152, -10.804], [3.036, 6.27, -10.668], [-6.05, 5.842, -10.449], [-1.488, 3.272, -10.324], [-3.03, 9.549, -10.194], [1.56, 3.377, -10.181], [-1.506, 8.424, -10.16], [0.06, 2.306, -10.059], [0.006, 9.505, -10.045], [1.505, 8.436, -10.007], [-4.515, 8.5, -9.888], [-4.563, 6.58, -9.546], [0.038, 0.401, -9.502], [-1.677, 6.597, -9.466], [1.695, 6.642, -9.374], [-1.387, 4.696, -9.086], [1.505, 4.735, -8.897], [-3.075, 10.764, -8.769], [-4.475, 4.662, -8.759], [-0.01, 6.788, -8.323], [-3.051, 6.745, -8.14], [-6.063, 6.749, -8.115], [3.1, 6.76, -8.08], [0.012, 4.815, -7.506], [-1.527, 10.985, -7.407], [3.057, 4.826, -7.373], [-3.075, 4.824, -7.366], [-1.507, 9.032, -7.25], [0.018, 2.925, -7.224], [-3.028, 2.898, -7.216], [-4.568, 9.055, -7.137], [0.002, 8.056, -6.83], [-6.076, 8.063, -6.79], [-3.04, 8.105, -6.793], [-1.491, 1.984, -6.769], [-3.026, 11.331, -6.262], [-4.57, 5.208, -6.262], [1.496, 5.211, -6.31], [-1.506, 5.159, -6.347], [-0.002, 7.6, -5.08], [-1.518, 1.483, -5.043], [-3.029, 7.596, -5.06], [-6.083, 7.607, -5.043], [-3.038, 10.878, -4.484], [-4.557, 4.751, -4.484], [1.519, 4.751, -4.484], [-1.519, 4.751, -4.484], [0.0, 3.757, -4.196], [-4.557, 9.885, -4.196], [-3.038, 3.757, -4.196], [-1.519, 9.885, -4.196], [0.0, 1.848, -3.866], [-4.557, 7.976, -3.866], [1.519, 7.976, -3.866], [-1.519, 7.976, -3.866], [-3.038, 12.213, -3.178], [-4.557, 6.085, -3.178], [1.519, 6.085, -3.178], [-1.519, 6.085, -3.178], [0.0, 8.141, -2.462], [-1.519, 2.013, -2.462], [-3.038, 8.141, -2.462], [-6.076, 8.141, -2.462], [0.0, 6.251, -1.775], [3.038, 6.251, -1.775], [-3.038, 6.251, -1.775], [-6.076, 6.251, -1.775], [0.0, 4.341, -1.445], [3.038, 4.341, -1.445], [-3.038, 4.341, -1.445], [-1.519, 10.469, -1.445], [0.0, 9.476, -1.156], [-1.519, 3.348, -1.156], [-3.038, 9.476, -1.156], [1.519, 3.348, -1.156], [0.0, 0.476, -0.616], [-4.557, 6.604, -0.616], [1.519, 6.604, -0.616], [-1.519, 6.604, -0.616], [0.0, 9.008, 0.616], [-1.519, 2.88, 0.616], [-3.038, 9.008, 0.616], [1.519, 2.88, 0.616], [0.0, 0.008, 1.156], [-4.557, 6.136, 1.156], [1.519, 6.136, 1.156], [-1.519, 6.136, 1.156], [0.0, 5.143, 1.445], [3.038, 5.143, 1.445], [-3.038, 5.143, 1.445], [-6.076, 5.143, 1.445], [0.0, 3.233, 1.775], [-4.557, 9.361, 1.775], [-3.038, 3.233, 1.775], [-1.519, 9.361, 1.775], [0.0, 1.343, 2.462], [-4.557, 7.471, 2.462], [1.519, 7.471, 2.462], [-1.519, 7.471, 2.462], [0.0, 9.527, 3.178], [-1.519, 3.399, 3.178], [-3.038, 9.527, 3.178], [1.519, 3.399, 3.178], [0.0, 7.636, 3.866], [-1.519, 1.509, 3.866], [-3.038, 7.636, 3.866], [-6.076, 7.636, 3.866], [0.0, 5.727, 4.196], [3.038, 5.727, 4.196], [-3.038, 5.727, 4.196], [-6.076, 5.727, 4.196], [-4.557, 4.734, 4.484], [-1.519, 4.734, 4.484], [-3.038, 10.861, 4.484], [1.519, 4.734, 4.484], [0.003, 1.849, 5.076], [-4.557, 8.02, 5.056], [1.521, 7.975, 5.077], [-1.524, 8.003, 5.069], [-4.552, 4.23, 6.258], [-1.522, 4.247, 6.254], [-3.048, 10.429, 6.308], [1.53, 4.303, 6.296], [-4.555, 7.575, 6.802], [0.008, 1.39, 6.83], [1.515, 7.527, 6.833], [-1.526, 7.565, 6.824], [-6.049, 6.531, 7.19], [-0.019, 6.555, 7.222], [-3.049, 6.565, 7.215], [3.038, 6.571, 7.29], [-3.032, 4.606, 7.357], [-1.504, 10.73, 7.376], [-0.011, 4.61, 7.375], [3.036, 4.641, 7.452], [-0.02, 2.745, 8.146], [-3.031, 2.73, 8.191], [-1.534, 8.896, 8.193], [-4.566, 8.872, 8.187], [-1.539, 4.808, 8.762], [-4.512, 4.783, 8.773], [1.528, 4.793, 8.89], [-3.134, 10.974, 8.963], [-1.506, 2.96, 9.506], [-0.013, 9.098, 9.59], [1.556, 2.939, 9.597], [-3.048, 9.154, 9.662], [-4.6, 6.292, 9.76], [-6.184, 7.171, 9.851], [-1.508, 6.239, 9.902], [0.019, 7.212, 9.978], [-3.027, 7.239, 9.978], [1.474, 6.104, 10.138], [-0.078, 0.068, 10.224], [2.949, 7.232, 10.253], [0.027, 3.304, 10.704], [-1.492, 9.607, 10.783], [-3.005, 3.155, 10.854], [-4.572, 9.139, 10.904], [-1.451, 5.384, 11.51], [-4.618, 5.759, 11.564], [1.531, 5.65, 11.997], [-3.15, 11.98, 12.085], [-3.104, 4.556, 12.371], [-0.078, 4.223, 12.494], [-4.301, 7.67, 12.603], [-1.631, 10.646, 12.59], [2.134, 7.742, 12.631], [-3.132, 9.315, 13.133], [2.881, 4.632, 13.488], [0.48, 1.399, 13.696], [0.094, 8.984, 13.906], [-2.128, 6.291, 14.085], [0.686, 3.901, 15.198], [2.868, 6.958, 15.22], [-5.034, 8.309, 15.326], [-2.721, 11.46, 15.35], [0.24, 6.63, 15.401], [-1.989, 3.58, 15.187], [-2.36, 8.744, 15.276], [-4.624, 5.562, 15.278], [-2.213, 6.114, 16.602], [0.118, 9.191, 16.568], [2.75, 4.569, 16.98], [0.458, 1.544, 17.04], [-0.272, 4.589, 17.782], [2.0, 7.641, 17.777], [-4.098, 7.653, 17.794], [-1.807, 10.704, 17.791], [-1.024, 7.661, 18.534], [-3.338, 4.587, 18.549], [1.642, 3.075, 19.028], [3.861, 6.085, 19.004], [-3.144, 6.963, 20.204], [-0.893, 9.989, 20.298], [-1.196, 5.285, 20.264], [1.063, 8.379, 20.245], [-3.521, 9.668, 20.347], [-5.817, 6.582, 20.289], [1.423, 5.61, 20.442], [-0.832, 2.548, 20.298]]}, "structure_relaxed_in_r2scan": {"lattice_angstrom": [[4.557, 6.128, 0.0], [-7.596, 6.128, 0.0], [-3.64, -0.958, 35.943]], "species": ["Ge", "Ge", "Hf", "Hf", "Hf", "Hf", "O", "O", "Hf", "Hf", "Hf", "O", "O", "O", "O", "O", "O", "O", "O", "Ga", "Ga", "Ga", "O", "O", "Ga", "O", "O", "Ga", "Ga", "Ga", "Ga", "O", "O", "O", "O", "O", "O", "O", "O", "Ga", "Ga", "Ga", "Ga", "O", "O", "O", "O", "Ga", "Ga", "Ga", "Ga", "O", "O", "O", "O", "O", "O", "O", "O", "Ga", "Ga", "Ga", "Ga", "O", "O", "O", "O", "Ga", "Ga", "Ga", "Ga", "O", "O", "O", "O", "O", "O", "O", "O", "Ga", "Ga", "Ga", "Ga", "O", "O", "O", "O", "Ga", "Ga", "Ga", "Ga", "O", "O", "O", "O", "O", "O", "O", "O", "Ga", "Ga", "Ga", "Ga", "O", "O", "O", "O", "Ga", "Ga", "Ga", "Ga", "O", "O", "O", "O", "O", "O", "O", "O", "Ga", "Ga", "Ga", "Ga", "O", "O", "O", "O", "Ga", "Ga", "Ga", "Ga", "O", "O", "O", "O", "O", "O", "O", "O", "Ga", "Ga", "Ga", "Ga", "O", "O", "O", "O", "Ga", "Ga", "Ga", "Ga", "O", "O", "O", "O", "O", "O", "O", "O", "Ga", "Ga", "Ga", "Ga", "Ga", "O", "Ga", "O", "O", "Ga", "Ga", "O", "O", "O", "O", "O", "O", "O", "O", "O", "Hf", "Hf", "Hf", "Hf", "Hf", "O", "Hf", "Hf", "Ge", "Ge", "Ge", "Ge", "Ge", "Ge", "Hf", "Hf", "Hf", "Hf", "Ge", "Ge", "Hf", "Hf", "Hf", "Hf", "Hf", "Hf", "Hf", "Hf", "Ge", "Ge", "Ge", "Ge", "Ge", "Ge", "Hf", "Hf", "Hf", "Hf"], "cartesian_positions_angstrom": [[-4.582, 6.977, -14.463], [-2.392, 9.898, -14.331], [0.3, 5.568, -14.145], [-1.897, 2.392, -13.945], [1.252, 2.583, -13.165], [-0.295, 8.519, -13.152], [-1.337, 6.699, -13.265], [1.412, 7.076, -12.827], [-2.764, 5.287, -12.727], [2.918, 5.532, -12.509], [-5.99, 5.466, -12.404], [-5.157, 7.332, -12.42], [-1.704, 3.657, -12.109], [1.506, 4.106, -11.819], [-4.531, 4.038, -11.823], [-3.156, 10.544, -11.71], [-2.976, 6.094, -10.856], [2.953, 6.286, -10.643], [-6.057, 6.04, -10.479], [-1.533, 3.273, -10.237], [-3.048, 9.534, -10.146], [1.528, 3.347, -10.059], [-1.535, 8.497, -10.248], [0.026, 2.298, -10.097], [-0.024, 9.507, -10.026], [1.472, 8.481, -9.931], [-4.534, 8.478, -9.946], [-4.456, 6.578, -9.533], [-0.028, 0.423, -9.454], [-1.199, 6.406, -10.027], [1.386, 6.583, -9.536], [-1.486, 4.627, -8.932], [1.512, 4.679, -8.81], [-3.074, 10.785, -8.765], [-4.543, 4.687, -8.768], [0.076, 6.743, -8.018], [-3.096, 6.74, -8.14], [-6.114, 6.766, -8.075], [3.04, 6.761, -8.108], [-0.011, 4.883, -7.427], [-1.52, 11.014, -7.388], [3.035, 4.865, -7.394], [-3.019, 4.896, -7.45], [-1.52, 9.067, -7.174], [-0.004, 2.955, -7.144], [-3.036, 2.977, -7.105], [-4.561, 9.073, -7.104], [0.006, 8.103, -6.787], [-6.083, 8.096, -6.786], [-3.039, 8.062, -6.842], [-1.526, 1.972, -6.812], [-3.041, 11.352, -6.24], [-4.556, 5.215, -6.246], [1.523, 5.19, -6.248], [-1.523, 5.213, -6.269], [-0.002, 7.64, -5.011], [-1.519, 1.509, -5.029], [-3.033, 7.638, -5.038], [-6.081, 7.631, -5.013], [-3.038, 10.878, -4.484], [-4.557, 4.751, -4.484], [1.519, 4.751, -4.484], [-1.519, 4.751, -4.484], [0.0, 3.757, -4.196], [-4.557, 9.885, -4.196], [-3.038, 3.757, -4.196], [-1.519, 9.885, -4.196], [0.0, 1.848, -3.866], [-4.557, 7.976, -3.866], [1.519, 7.976, -3.866], [-1.519, 7.976, -3.866], [-3.038, 12.213, -3.178], [-4.557, 6.085, -3.178], [1.519, 6.085, -3.178], [-1.519, 6.085, -3.178], [0.0, 8.141, -2.462], [-1.519, 2.013, -2.462], [-3.038, 8.141, -2.462], [-6.076, 8.141, -2.462], [0.0, 6.251, -1.775], [3.038, 6.251, -1.775], [-3.038, 6.251, -1.775], [-6.076, 6.251, -1.775], [0.0, 4.341, -1.445], [3.038, 4.341, -1.445], [-3.038, 4.341, -1.445], [-1.519, 10.469, -1.445], [0.0, 9.476, -1.156], [-1.519, 3.348, -1.156], [-3.038, 9.476, -1.156], [1.519, 3.348, -1.156], [0.0, 0.476, -0.616], [-4.557, 6.604, -0.616], [1.519, 6.604, -0.616], [-1.519, 6.604, -0.616], [0.0, 9.008, 0.616], [-1.519, 2.88, 0.616], [-3.038, 9.008, 0.616], [1.519, 2.88, 0.616], [0.0, 0.008, 1.156], [-4.557, 6.136, 1.156], [1.519, 6.136, 1.156], [-1.519, 6.136, 1.156], [0.0, 5.143, 1.445], [3.038, 5.143, 1.445], [-3.038, 5.143, 1.445], [-6.076, 5.143, 1.445], [0.0, 3.233, 1.775], [-4.557, 9.361, 1.775], [-3.038, 3.233, 1.775], [-1.519, 9.361, 1.775], [0.0, 1.343, 2.462], [-4.557, 7.471, 2.462], [1.519, 7.471, 2.462], [-1.519, 7.471, 2.462], [0.0, 9.527, 3.178], [-1.519, 3.399, 3.178], [-3.038, 9.527, 3.178], [1.519, 3.399, 3.178], [0.0, 7.636, 3.866], [-1.519, 1.509, 3.866], [-3.038, 7.636, 3.866], [-6.076, 7.636, 3.866], [0.0, 5.727, 4.196], [3.038, 5.727, 4.196], [-3.038, 5.727, 4.196], [-6.076, 5.727, 4.196], [-4.557, 4.734, 4.484], [-1.519, 4.734, 4.484], [-3.038, 10.861, 4.484], [1.519, 4.734, 4.484], [-0.0, 1.843, 5.047], [-4.556, 8.0, 5.035], [1.518, 7.971, 5.039], [-1.522, 7.984, 5.042], [-4.563, 4.243, 6.236], [-1.523, 4.247, 6.231], [-3.044, 10.413, 6.278], [1.525, 4.272, 6.265], [-4.559, 7.584, 6.817], [-0.005, 1.41, 6.837], [1.512, 7.537, 6.821], [-1.523, 7.555, 6.825], [-6.064, 6.542, 7.114], [-0.01, 6.535, 7.147], [-3.049, 6.558, 7.148], [3.029, 6.541, 7.168], [-3.034, 4.592, 7.365], [-1.516, 10.741, 7.39], [-0.01, 4.587, 7.388], [3.035, 4.617, 7.442], [-0.038, 2.754, 8.13], [-3.049, 2.743, 8.126], [-1.522, 8.892, 8.151], [-4.545, 8.888, 8.17], [-1.536, 4.819, 8.736], [-4.536, 4.81, 8.733], [1.524, 4.782, 8.836], [-3.093, 10.985, 8.905], [-1.479, 2.986, 9.573], [-0.027, 9.096, 9.566], [1.561, 2.98, 9.713], [-3.052, 9.165, 9.686], [-4.582, 6.269, 9.805], [-6.134, 7.2, 9.806], [-1.515, 6.22, 9.936], [0.011, 7.199, 9.94], [-3.027, 7.24, 9.97], [1.508, 6.15, 10.037], [-0.031, 0.096, 10.177], [2.996, 7.215, 10.029], [0.03, 3.296, 10.772], [-1.504, 9.6, 10.74], [-3.044, 3.181, 10.729], [-4.544, 9.223, 10.92], [-1.5, 5.308, 11.482], [-4.623, 5.715, 11.568], [1.59, 5.575, 11.832], [-3.068, 12.044, 12.025], [-3.165, 4.422, 12.378], [-0.076, 4.397, 12.631], [-4.181, 7.515, 12.706], [-1.639, 10.583, 12.643], [1.929, 7.452, 12.84], [-3.048, 9.177, 13.117], [2.891, 4.468, 13.352], [0.48, 1.355, 13.581], [0.074, 8.946, 13.976], [-2.094, 6.156, 14.06], [0.712, 3.792, 15.208], [2.94, 6.806, 15.252], [-5.02, 8.205, 15.274], [-2.688, 11.364, 15.29], [0.288, 6.512, 15.311], [-1.941, 3.422, 15.17], [-2.364, 8.631, 15.274], [-4.593, 5.504, 15.295], [-2.166, 5.984, 16.586], [0.151, 9.088, 16.573], [2.792, 4.426, 16.966], [0.511, 1.431, 16.988], [-0.221, 4.47, 17.782], [2.026, 7.514, 17.766], [-4.073, 7.533, 17.768], [-1.776, 10.6, 17.781], [-0.997, 7.552, 18.544], [-3.298, 4.475, 18.577], [1.68, 2.938, 19.035], [3.913, 5.987, 18.944], [-3.098, 6.876, 20.208], [-0.885, 9.831, 20.293], [-1.166, 5.171, 20.254], [1.102, 8.254, 20.276], [-3.521, 9.583, 20.352], [-5.761, 6.458, 20.333], [1.449, 5.492, 20.371], [-0.798, 2.43, 20.267]]}}], "notes_on_the_results": {"notes": ["in cell 1 one or more of the contact's atoms have at least four O neighbours, as in their oxide, which the mixed layer's thickness can miss; the barrier is that of this reacted interface", "in cell 1 the two interfaces together hold much more O than the semiconductor's formula gives, as the search could add and remove atoms; a real contact with less O to draw on could have another barrier", "at electron barriers under 0.31 eV the Fermi level is inside r²SCAN's own conduction band, whose electrons may hold the barrier up", "a negative interface energy may mean that the two crystals gain by reacting, or may come from where a free chemical potential was put in its range. The barrier is that of the arrangements found, and another search could give a different one", "the search could add or remove atoms at the chemical potentials given, as if from a reservoir, and the interface energy includes what that gained; had the two crystals been their only source, with pure elements left over, the same cells would give 0.24 J/m², or less if those elements reacted in turn", "the valence edge is the highest level on the k-mesh, without spin–orbit coupling, so the gap and the hole barrier may be a little over this method's converged values"]}, "run_times": ["structure search with the learned potential PET-MAD (217 atoms): 843 s on 16 vCPUs (Intel Xeon).", "r²SCAN relaxation (217 atoms): 2,694 s on 16 vCPUs (Intel Xeon).", "r²SCAN single point (217 atoms): 1,509 s on 60 vCPUs (Intel Xeon)."]}